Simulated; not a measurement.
{"material": "amorphous SiO₂/largely crystalline HfO₂ with an oxide layer of 75% La and 25% Tl", "family": "dipole layers between amorphous silica and largely crystalline hafnia", "design": {"dopant": "Tl", "codopant": "La", "share": 75}, "added_cations_1e14_per_cm2": {"La": 5.44, "Tl": 1.81}, "method": "Learned potentials made this structure. NEP89 quenched the two films, and PET-MAD relaxed them, and then, with every mass set to 25 u, melted the middle of the stack at 5000 K, held it at 3200 K for 4.5 ps, cooled it to 1400 K in 9 ps and then to 100 K, and relaxed it. r²SCAN at 500 eV (PAW, Γ point, dipole correction) then relaxed it for up to 12 steps, towards 0.12 eV/Å. Atoms tagged 0 stayed where the potentials put them, and those tagged 2 moved as one body. The undoped stacks' and crystalline oxides' values were calculated beforehand in the DFT code, with the same PAW files. A threshold shift is the vacuum step of a blank, which is the same stack with a layer of HfO₂, less this stack's.", "check_against_measurements": "This method missed its check: for six elements, differences between mean shifts were 0.32 V off, where 0.25 was allowed and predicting no change gives 0.44. That supports a large change's direction, and not its size. The other quantities are unchecked. No measured shift was compared for Tl.", "limits": "There is no silicon channel, gate metal or fixed charge, and the layer was put at the interface by hand. The potentials have no explicit long-range electrostatics. PET-MAD's energies favour large dipoles more than r²SCAN's do, so it probably exaggerates differences between layers. The slab's free faces can set its gap. The melt's height is fixed by an assumed volume for each oxide, which the added thickness mostly repeats.", "note": "This is one small glass. Its step scatters from glass to glass by 0.6 to 1.2 V, depending on the layer, so only the mean of many is a prediction. A state's shares are as the DFT code divides it among the atoms, and another division would give other shares.", "zero_of_the_shifts": "The blank only adds HfO₂ to HfO₂, which should shift nothing, yet its vacuum step lies 0.26 ± 0.05 V from that of the stack with no layer, for an unknown cause. So the zero of these shifts is unsure by about that much, and those from the blank were mostly more negative than the measured ones.", "threshold_shift_of_all_cells_V": {"mean": -0.825, "standard_error": 0.069, "cells": 127, "mean_from_the_stack_with_no_layer": -0.556}, "r2SCAN": {"vacuum_step_hafnia_less_silica_eV": -0.176, "slab_gap_eV": 4.087, "highest_filled_state_shares": {"Si": 0.0, "O": 0.78, "Hf": 0.03, "Tl": 0.16, "La": 0.03}, "lowest_empty_state_shares": {"Si": 0.18, "O": 0.63, "Hf": 0.01, "Tl": 0.11, "La": 0.08}, "threshold_shift_V": -1.368, "largest_force_left_eV_per_angstrom": 0.136, "dopants": {"La": {"effective_coordination_number": 5.38, "oxygen_bond_angstrom": 2.408, "share_of_its_oxygens_on_Si": 0.31, "share_of_its_oxygens_on_Hf": 0.69}, "Tl": {"effective_coordination_number": 3.26, "oxygen_bond_angstrom": 2.652, "share_of_its_oxygens_on_Si": 0.14, "share_of_its_oxygens_on_Hf": 0.86}}, "Si_O_Si_bridges": 44, "oxygens_on_one_Si": 7, "O_O_bonds": 0}, "structure_from_the_learned_potentials": {"cell_angstrom": [10.5, 10.5, 29.0], "elements": "Si O Si Si Si O O O O Si O O Si O O O O O Si O O Si O O Si Si O Si O Si O O O O Si O O Si O Si O O O Si Si O Si Si Si O Si O O O Si O O O O O O O O Si O O O O O Si O O Hf O Hf O O O O O O Hf O O O Hf Hf O Hf O O Hf Hf Hf O O Hf O Hf O O Hf Hf Hf O Hf O O O Hf O O Hf Hf Hf O O O O O O Hf O O Hf O O O O O O O O O O Hf O O Hf Hf O O O O O O Tl La O Tl La O La O O La La O O O O La", "tags": "000010011100010000011100110110011101101110000110110000111001101111001000221212122212212122222111211121122122221122122121122111222221111112111111111111111111111111", "positions_angstrom": [[8.664, 9.329, 6.128], [10.185, 8.838, 6.067], [7.684, 6.596, 5.981], [7.259, 2.282, 8.407], [9.9, 6.59, 13.313], [2.057, 10.131, 6.049], [5.978, 1.662, 7.613], [2.72, 6.139, 11.442], [4.812, 7.678, 11.83], [1.908, 1.841, 8.982], [9.453, 3.037, 5.134], [3.985, 9.291, 7.524], [4.941, 5.082, 6.154], [9.764, 9.84, 9.584], [10.035, 4.465, 7.384], [1.264, 8.725, 8.113], [8.048, 9.364, 7.648], [1.68, 3.224, 8.181], [7.469, 8.053, 8.448], [3.659, 10.049, 12.207], [3.57, 7.378, 9.432], [2.276, 0.103, 11.628], [6.226, 5.941, 5.638], [8.746, 0.332, 5.518], [5.228, 4.466, 9.158], [4.09, 6.674, 10.795], [8.416, 2.32, 7.292], [9.471, 0.843, 10.09], [2.169, 3.685, 11.688], [5.539, 1.998, 6.068], [4.389, 0.881, 5.797], [8.451, 5.641, 11.04], [10.437, 7.395, 9.938], [8.04, 1.43, 9.549], [3.386, 0.126, 6.839], [9.401, 1.03, 11.675], [0.748, 4.903, 9.892], [2.026, 5.938, 6.002], [0.328, 7.185, 14.495], [5.019, 9.329, 11.646], [6.642, 3.648, 9.092], [6.88, 1.986, 5.145], [7.811, 8.13, 5.38], [4.512, 8.522, 8.826], [0.859, 4.606, 8.298], [0.385, 1.534, 9.477], [3.588, 2.956, 11.158], [1.22, 8.806, 6.491], [1.469, 5.14, 11.326], [3.994, 3.492, 9.65], [9.922, 4.499, 5.754], [8.8, 5.603, 5.359], [1.813, 5.718, 7.603], [5.887, 7.891, 8.307], [9.012, 7.107, 10.785], [0.395, 5.408, 12.506], [6.271, 9.852, 12.43], [4.932, 5.23, 7.758], [3.539, 5.602, 5.536], [1.644, 9.534, 10.577], [2.713, 1.53, 10.569], [0.9, 5.006, 5.238], [4.911, 9.56, 10.022], [0.541, 8.849, 9.558], [7.883, 7.996, 9.995], [9.497, 7.757, 12.231], [4.967, 3.49, 5.844], [1.839, 7.519, 5.749], [1.402, 0.645, 12.828], [8.409, 1.913, 5.721], [7.998, 6.759, 7.596], [3.024, 1.074, 8.082], [6.176, 5.158, 22.34], [7.288, 3.408, 22.049], [4.791, 10.231, 19.659], [10.009, 10.405, 21.852], [8.536, 3.116, 17.761], [7.618, 1.659, 23.863], [9.92, 1.693, 14.856], [4.81, 1.655, 23.815], [10.008, 3.401, 21.848], [3.512, 10.405, 23.438], [6.939, 4.346, 15.415], [2.04, 10.404, 22.046], [7.29, 10.41, 22.05], [0.308, 6.378, 16.363], [0.924, 1.655, 22.329], [6.073, 5.151, 20.21], [0.926, 8.655, 22.331], [2.368, 8.656, 23.861], [2.367, 1.658, 23.855], [8.764, 3.405, 23.436], [0.926, 5.154, 22.33], [9.7, 3.364, 19.681], [8.557, 0.216, 18.006], [8.783, 5.209, 19.569], [6.177, 8.659, 22.338], [9.182, 7.007, 17.468], [9.837, 6.938, 19.679], [2.076, 5.385, 16.663], [4.76, 10.408, 21.855], [1.875, 8.808, 18.533], [1.965, 4.854, 18.613], [8.763, 10.407, 23.438], [7.62, 5.156, 23.866], [1.716, 1.598, 18.211], [10.062, 1.656, 23.808], [4.81, 5.157, 23.814], [2.038, 6.905, 22.048], [6.174, 1.658, 22.339], [5.866, 10.482, 18.033], [3.095, 3.03, 18.812], [3.512, 6.904, 23.44], [3.51, 3.405, 23.438], [9.658, 10.451, 19.706], [10.007, 6.904, 21.848], [4.81, 8.655, 23.811], [1.936, 1.263, 16.326], [2.367, 5.155, 23.86], [1.011, 6.807, 18.479], [5.67, 1.644, 20.097], [8.766, 6.906, 23.439], [7.62, 8.662, 23.865], [0.571, 1.607, 20.135], [4.809, 3.573, 19.713], [0.739, 5.021, 20.249], [4.759, 6.906, 21.855], [10.062, 5.153, 23.805], [4.759, 3.405, 21.856], [2.039, 3.407, 22.043], [10.062, 8.65, 23.807], [5.874, 3.349, 18.071], [8.731, 8.603, 19.578], [5.988, 8.685, 20.273], [0.518, 10.325, 18.116], [5.094, 6.932, 19.676], [0.714, 8.708, 20.216], [7.288, 6.909, 22.055], [7.144, 1.638, 18.248], [8.545, 3.11, 15.612], [1.729, 8.363, 16.565], [3.702, 8.306, 19.159], [8.452, 1.732, 19.954], [5.996, 7.047, 17.906], [2.958, 0.166, 18.988], [7.195, 1.583, 16.022], [4.867, 2.803, 15.684], [0.036, 2.612, 12.922], [5.222, 5.549, 10.407], [3.74, 6.981, 15.827], [7.798, 0.397, 13.778], [8.759, 9.517, 15.227], [7.411, 5.254, 17.586], [9.818, 4.715, 15.965], [8.573, 5.893, 13.823], [0.605, 10.184, 15.413], [7.636, 8.872, 17.244], [3.704, 5.422, 19.409], [0.604, 3.362, 18.208], [4.747, 2.932, 12.186], [8.24, 2.948, 13.445], [7.04, 4.706, 12.784]]}, "structure_after_r2SCAN": {"cell_angstrom": [10.5, 10.5, 29.0], "elements": "Si O Si Si Si O O O O Si O O Si O O O O O Si O O Si O O Si Si O Si O Si O O O O Si O O Si O Si O O O Si Si O Si Si Si O Si O O O Si O O O O O O O O Si O O O O O Si O O Hf O Hf O O O O O O Hf O O O Hf Hf O Hf O O Hf Hf Hf O O Hf O Hf O O Hf Hf Hf O Hf O O O Hf O O Hf Hf Hf O O O O O O Hf O O Hf O O O O O O O O O O Hf O O Hf Hf O O O O O O Tl La O Tl La O La O O La La O O O O La", "tags": "000010011100010000011100110110011101101110000110110000111001101111001000221212122212212122222111211121122122221122122121122111222221111112111111111111111111111111", "positions_angstrom": [[8.664, 9.329, 6.128], [10.185, 8.838, 6.067], [7.684, 6.596, 5.981], [7.259, 2.282, 8.407], [9.835, 6.553, 13.213], [2.057, 10.131, 6.049], [5.978, 1.662, 7.613], [2.641, 6.118, 11.384], [4.709, 7.652, 11.802], [1.892, 1.828, 8.956], [9.453, 3.037, 5.134], [3.985, 9.291, 7.524], [4.941, 5.082, 6.154], [9.74, 9.824, 9.566], [10.035, 4.465, 7.384], [1.264, 8.725, 8.113], [8.048, 9.364, 7.648], [1.68, 3.224, 8.181], [7.469, 8.053, 8.448], [3.653, 10.049, 12.187], [3.56, 7.363, 9.388], [2.26, 0.067, 11.601], [6.226, 5.941, 5.638], [8.746, 0.332, 5.518], [5.21, 4.447, 9.153], [4.025, 6.642, 10.762], [8.416, 2.32, 7.292], [9.504, 0.848, 10.058], [2.148, 3.658, 11.641], [5.539, 1.998, 6.068], [4.389, 0.881, 5.797], [8.407, 5.651, 11.01], [10.392, 7.369, 9.859], [8.046, 1.436, 9.55], [3.386, 0.126, 6.839], [9.559, 1.025, 11.624], [0.688, 4.881, 9.868], [2.026, 5.938, 6.002], [0.382, 7.023, 14.359], [4.97, 9.279, 11.622], [6.632, 3.65, 9.071], [6.88, 1.986, 5.145], [7.811, 8.13, 5.38], [4.512, 8.522, 8.826], [0.859, 4.606, 8.298], [0.368, 1.487, 9.328], [3.56, 2.922, 11.124], [1.22, 8.806, 6.491], [1.411, 5.094, 11.291], [3.989, 3.443, 9.617], [9.922, 4.499, 5.754], [8.8, 5.603, 5.359], [1.813, 5.718, 7.603], [5.887, 7.891, 8.307], [8.985, 7.096, 10.732], [0.306, 5.352, 12.425], [6.26, 9.721, 12.374], [4.932, 5.23, 7.758], [3.539, 5.602, 5.536], [1.626, 9.486, 10.569], [2.666, 1.5, 10.551], [0.9, 5.006, 5.238], [4.883, 9.562, 10.009], [0.511, 8.834, 9.543], [7.855, 8.018, 9.996], [9.504, 7.765, 12.16], [4.967, 3.49, 5.844], [1.839, 7.519, 5.749], [1.424, 0.565, 12.833], [8.409, 1.913, 5.721], [7.998, 6.759, 7.596], [3.024, 1.074, 8.082], [6.137, 4.719, 21.936], [7.249, 2.969, 21.646], [4.762, 9.792, 19.286], [9.97, 9.967, 21.448], [8.476, 2.751, 17.456], [7.58, 1.22, 23.46], [9.837, 1.272, 14.727], [4.771, 1.217, 23.412], [9.969, 2.962, 21.444], [3.473, 9.966, 23.035], [6.948, 4.064, 15.181], [2.001, 9.966, 21.643], [7.251, 9.971, 21.646], [0.248, 5.813, 15.964], [0.886, 1.216, 21.925], [6.02, 4.725, 19.78], [0.887, 8.216, 21.928], [2.329, 8.218, 23.458], [2.328, 1.219, 23.451], [8.725, 2.967, 23.033], [0.887, 4.715, 21.926], [9.664, 2.934, 19.306], [8.523, -0.203, 17.621], [8.746, 4.765, 19.287], [6.138, 8.221, 21.934], [9.111, 6.359, 17.066], [9.834, 6.48, 19.27], [2.084, 4.97, 16.256], [4.721, 9.969, 21.452], [1.893, 8.421, 18.164], [1.944, 4.445, 18.204], [8.724, 9.969, 23.035], [7.582, 4.718, 23.462], [1.688, 1.204, 17.834], [10.023, 1.218, 23.404], [4.772, 4.718, 23.411], [1.999, 6.466, 21.644], [6.135, 1.22, 21.935], [5.848, 10.03, 17.658], [3.032, 2.622, 18.448], [3.474, 6.466, 23.036], [3.471, 2.966, 23.035], [9.636, 10.006, 19.295], [9.968, 6.466, 21.444], [4.771, 8.216, 23.408], [1.978, 0.98, 15.945], [2.328, 4.716, 23.457], [0.967, 6.406, 18.003], [5.646, 1.204, 19.714], [8.727, 6.467, 23.036], [7.581, 8.223, 23.462], [0.536, 1.173, 19.726], [4.741, 3.134, 19.333], [0.727, 4.634, 19.836], [4.72, 6.467, 21.451], [10.023, 4.715, 23.401], [4.72, 2.967, 21.453], [2.0, 2.968, 21.64], [10.023, 8.212, 23.404], [5.783, 2.858, 17.689], [8.725, 8.138, 19.083], [5.988, 8.253, 19.873], [0.511, 9.908, 17.69], [5.006, 6.539, 19.312], [0.654, 8.27, 19.813], [7.249, 6.47, 21.652], [7.086, 1.179, 17.914], [8.444, 2.71, 15.387], [2.061, 8.093, 16.227], [3.612, 7.926, 19.01], [8.422, 1.287, 19.585], [5.838, 6.689, 17.506], [2.956, -0.233, 18.557], [7.126, 1.18, 15.655], [4.717, 2.195, 15.274], [0.209, 2.616, 13.197], [5.166, 5.519, 10.4], [3.74, 6.602, 15.329], [8.036, 0.073, 13.478], [8.858, 9.091, 14.932], [7.2, 4.833, 17.439], [10.068, 4.115, 15.223], [8.504, 5.954, 13.808], [0.7, 9.762, 15.101], [7.645, 8.412, 16.828], [3.673, 4.994, 18.996], [0.55, 2.975, 17.803], [4.712, 2.876, 12.162], [8.321, 2.792, 13.257], [7.047, 4.55, 12.794]]}, "run_times": ["melt and quench of 2 cells with the learned potential PET-MAD, 64 runs (162 atoms): 4,202 to 8,250 s each on 4 vCPUs (AMD EPYC).", "r²SCAN relaxation, 127 runs (162 atoms): 141 to 1,299 s each on 16 vCPUs (AMD EPYC, Intel Xeon).", "HSE06 single point, 4 runs (162 atoms): 503 to 770 s each on 16 vCPUs (AMD EPYC, Intel Xeon)."]}